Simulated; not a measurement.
{"material": "Cd(0001) on C-ended WC(0001) (tungsten carbide structure)", "family": "metal films on conducting carbides and nitrides", "design": {"metal": "Cd(0001)", "substrate": "WC(0001):C"}, "interface": "Cd(0001) on C-ended WC(0001) (tungsten carbide structure)", "metal_structure": "hcp", "model": "A clean film on a clean face, at 0 K. It is strained to a common cell with at least six of its atoms to a layer, and never to a smaller one or a multiple of that, even where the two lattices match, so it usually meets the face at many different sites. The work of adhesion is the work to part them, or twice the metal's surface energy if that is less. The contact angle follows from it by the Young–Dupré equation.", "method": "r²SCAN+rVV10 with PAW at 450 eV, in the DFT code. The learned potential PET-MAD searched for the face's reconstruction and the film's placing, and DFT relaxed the lowest that it found, with the ceramic's lower half held and the film's outer layers rigid. There is no dipole correction. Each material's crystal and surface energy, and an insulator's band edges, were calculated once beforehand, and aren't among this design's timed runs.", "check_against_measurements": {"summary": "The work of adhesion was compared with published wetting, mostly read at second hand (Samsonov 1980, Xiao 1996, Nicholas 1998, Frage 2002, and others). Nearly all is of liquid drops, whose works were divided by 0.78, the median ratio of the liquids' measured tensions to the calculated surface energies. Only six pairs on these crystals were scored, too few for a verdict. Changes between Ag, Cu, Co and Ni on TiN were 0.89 J/m² off, against 1.68 for predicting none. The one change of substrate was 2.7 J/m² off, against a single doubtful angle for Co on ZrN, so the least change is supported only for a change of metal. On TiN and TiC, Ag, Cu, Co and Sn came out 0.5 to 1.2 J/m² too high. Pairs that reacted in the laboratory or were disputed were left out, though some are allowed here, such as Co on TiC. The angle was not scored, and the height is unchecked. Those six are all on the rock salt structure. Two that were found later, Cu on Mo₂C and Ag on Ti₂SnC, were missed by 0.1 and 0.2 J/m². The second was calculated to wet fully, so its value is just twice silver's surface energy. The other structures are unchecked, as are films of Sb, Bi and compounds.", "properties": {"work of adhesion": {"bar": "missed, with an error in a change of 1.30 J/m² where at most 0.45 was allowed, on 4 independent changes where 8 were needed", "least_change_taken_as_resolved": "1.5 J/m²"}}}, "work_of_adhesion_J_per_m2": 0.92, "work_to_part_J_per_m2": 2.06, "work_to_part_before_sides_relax_J_per_m2": 2.39, "work_to_part_by_PET_MAD_J_per_m2": 2.3, "given_back_as_sides_relax_J_per_m2": {"film": 0.14, "ceramic": 0.2}, "contact_angle_degrees": 0, "metal_surface_energy_J_per_m2": 0.46, "ceramic_surface_energy_mean_of_both_faces_J_per_m2": 5.39, "first_layer_above_highest_ceramic_atom_angstrom": 2.0, "first_layer_to_nearest_ceramic_atom": {"Cd–W": {"least_angstrom": 3.06, "mean_angstrom": 3.37, "film_atoms": 7, "film_atoms_near_the_least": 4, "near_means_within_angstrom": 0.35}, "Cd–C": {"least_angstrom": 2.3, "mean_angstrom": 2.35, "film_atoms": 7, "film_atoms_near_the_least": 7, "near_means_within_angstrom": 0.35}}, "in_the_top_angstrom_of_a_cell_of_the_bare_face": "1 C", "area_angstrom2": 51.2, "film_principal_strains": [-0.0209, -0.0209], "angle_as_laid_between_film_shortest_in_plane_bond_and_face_shortest_repeat_degrees": 21.8, "k_mesh": [4, 4, 1], "structure_relaxed_by_PET_MAD": {"cell_angstrom": [[-5.813, -5.035, 0.0], [1.453, -7.552, 0.0], [0.0, 0.0, 28.667]], "elements": ["W", "W", "W", "W", "W", "W", "W", "C", "C", "C", "C", "C", "C", "C", "W", "W", "W", "W", "W", "W", "W", "C", "C", "C", "C", "C", "C", "C", "W", "W", "W", "W", "W", "W", "W", "C", "C", "C", "C", "C", "C", "C", "Cd", "Cd", "Cd", "Cd", "Cd", "Cd", "Cd", "Cd", "Cd", "Cd", "Cd", "Cd", "Cd", "Cd", "Cd", "Cd", "Cd", "Cd", "Cd", "Cd", "Cd", "Cd", "Cd", "Cd", "Cd", "Cd", "Cd", "Cd"], "positions_angstrom": [[-2.907, -10.07, 5.5], [-4.36, -7.552, 5.5], [-1.454, -7.552, 5.5], [-2.907, -5.035, 5.5], [-0.0, -5.035, 5.5], [-1.454, -2.518, 5.5], [-0.0, -0.0, 5.5], [-2.907, -8.391, 6.859], [-4.36, -5.874, 6.859], [-1.454, -5.874, 6.859], [-2.907, -3.357, 6.859], [-0.0, -3.357, 6.859], [-0.0, -8.391, 6.859], [-4.36, -10.908, 6.859], [-2.907, -10.069, 8.296], [-4.36, -7.552, 8.296], [-1.453, -7.552, 8.296], [-2.907, -5.034, 8.296], [0.0, -5.034, 8.296], [-1.453, -2.517, 8.296], [0.0, 0.0, 8.296], [-2.906, -8.39, 9.684], [-4.36, -5.876, 9.667], [-1.452, -5.877, 9.665], [-2.91, -3.353, 9.665], [0.006, -3.352, 9.665], [-0.001, -8.387, 9.667], [-4.355, -10.906, 9.667], [-2.91, -10.068, 11.201], [-4.356, -7.544, 11.198], [-1.447, -7.553, 11.2], [-2.914, -5.035, 11.171], [0.01, -5.039, 11.17], [-1.449, -2.505, 11.17], [1.455, -7.549, 11.21], [-2.902, -8.384, 12.444], [-4.351, -5.856, 12.411], [-1.45, -5.856, 12.376], [-2.891, -3.36, 12.379], [-0.009, -3.361, 12.376], [0.013, -8.401, 12.41], [-4.373, -10.906, 12.412], [-8.204, -14.994, 14.241], [-2.7, -12.813, 14.652], [-5.43, -13.878, 14.663], [-3.099, -15.563, 14.239], [-5.812, -16.761, 14.108], [-4.978, -10.987, 14.656], [-6.157, -19.703, 14.258], [-3.949, -9.643, 17.359], [-4.365, -12.528, 17.614], [-7.072, -13.61, 17.398], [-4.776, -15.41, 17.283], [-7.478, -16.477, 17.257], [-5.203, -18.283, 17.274], [-2.075, -14.333, 17.369], [-8.127, -14.898, 20.381], [-2.729, -12.741, 20.381], [-5.428, -13.82, 20.381], [-3.144, -15.618, 20.381], [-5.843, -16.696, 20.381], [-5.013, -10.943, 20.381], [-6.258, -19.573, 20.381], [-3.974, -9.624, 23.167], [-4.39, -12.501, 23.167], [-7.089, -13.58, 23.167], [-4.805, -15.378, 23.167], [-7.504, -16.457, 23.167], [-5.22, -18.255, 23.167], [-2.106, -14.299, 23.167]]}, "structure_relaxed_by_DFT": {"cell_angstrom": [[-5.813, -5.035, 0.0], [1.453, -7.552, 0.0], [0.0, 0.0, 28.667]], "elements": ["W", "W", "W", "W", "W", "W", "W", "C", "C", "C", "C", "C", "C", "C", "W", "W", "W", "W", "W", "W", "W", "C", "C", "C", "C", "C", "C", "C", "W", "W", "W", "W", "W", "W", "W", "C", "C", "C", "C", "C", "C", "C", "Cd", "Cd", "Cd", "Cd", "Cd", "Cd", "Cd", "Cd", "Cd", "Cd", "Cd", "Cd", "Cd", "Cd", "Cd", "Cd", "Cd", "Cd", "Cd", "Cd", "Cd", "Cd", "Cd", "Cd", "Cd", "Cd", "Cd", "Cd"], "positions_angstrom": [[-2.907, -10.07, 5.5], [-4.36, -7.552, 5.5], [-1.454, -7.552, 5.5], [-2.907, -5.035, 5.5], [-0.0, -5.035, 5.5], [-1.454, -2.518, 5.5], [-0.0, -0.0, 5.5], [-2.907, -8.391, 6.859], [-4.36, -5.874, 6.859], [-1.454, -5.874, 6.859], [-2.907, -3.357, 6.859], [-0.0, -3.357, 6.859], [-0.0, -8.391, 6.859], [-4.36, -10.908, 6.859], [-2.907, -10.069, 8.296], [-4.36, -7.552, 8.296], [-1.453, -7.552, 8.296], [-2.907, -5.034, 8.296], [0.0, -5.034, 8.296], [-1.453, -2.517, 8.296], [0.0, 0.0, 8.296], [-2.908, -8.392, 9.666], [-4.365, -5.879, 9.662], [-1.455, -5.876, 9.66], [-2.91, -3.356, 9.66], [0.001, -3.356, 9.66], [-0.004, -8.387, 9.662], [-4.356, -10.91, 9.662], [-2.912, -10.075, 11.166], [-4.366, -7.552, 11.167], [-1.453, -7.554, 11.166], [-2.92, -5.039, 11.16], [0.003, -5.046, 11.159], [-1.453, -2.51, 11.16], [1.45, -7.555, 11.179], [-2.912, -8.393, 12.361], [-4.367, -5.865, 12.352], [-1.468, -5.863, 12.32], [-2.896, -3.356, 12.32], [-0.01, -3.376, 12.321], [0.006, -8.398, 12.35], [-4.373, -10.918, 12.352], [-8.252, -15.018, 14.187], [-2.681, -12.829, 14.63], [-5.438, -13.905, 14.637], [-3.096, -15.542, 14.195], [-5.825, -16.766, 14.081], [-5.002, -10.974, 14.631], [-6.131, -19.744, 14.2], [-3.969, -9.634, 17.346], [-4.38, -12.517, 17.642], [-7.088, -13.607, 17.392], [-4.787, -15.406, 17.314], [-7.495, -16.467, 17.232], [-5.224, -18.285, 17.289], [-2.088, -14.32, 17.407], [-8.117, -14.908, 20.302], [-2.719, -12.75, 20.302], [-5.418, -13.829, 20.302], [-3.134, -15.627, 20.302], [-5.833, -16.706, 20.302], [-5.003, -10.952, 20.302], [-6.248, -19.583, 20.302], [-3.964, -9.633, 23.088], [-4.38, -12.51, 23.088], [-7.079, -13.589, 23.088], [-4.795, -15.387, 23.088], [-7.494, -16.466, 23.088], [-5.21, -18.264, 23.088], [-2.096, -14.308, 23.088]]}, "work_of_adhesion_is_capped": "The calculated work to part is larger than the metal's own work of cohesion, so the work of adhesion is the latter. The work to part is the interface's, and a margin of under about 0.1 J/m² doesn't settle which would break first.", "run_times": ["search of a film's placings with PET-MAD (70 atoms): 40 s on 16 vCPUs (AMD EPYC).", "r²SCAN+rVV10 relaxation of a slab, 5 runs (28 to 70 atoms): 39 to 211 s each on 16 vCPUs (AMD EPYC)."]}